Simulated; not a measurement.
{"formula": "Rb2HgF6", "space_group": "Fm-3m", "property": "magnetic ground state among collinear orders", "method": {"name": "r²SCAN", "program": "dft", "known_error": "On insulators without a U in our tests, it told rightly whether a magnet has a net moment or is an antiferromagnet in 124 of 135, missed measured ordered moments by 0.4 μB on average, and gave an order to 9 of 22 that really have none. Its competing phases and elements may have used any of our builds. Put on one zero, their energies agreed within 0.13 meV per atom in nine of ten, but about one magnetic run in fifty ended in another state."}, "notes": ["The moments are spins alone, and a site's is that within a sphere whose radius is about 0.4 of its atom's shortest bond.", "The values with spin–orbit coupling rest on a further run, with no atom moved and the spins started along c. All the others leave it out."], "caution": "Some of these results are doubtful; see the notes after them.", "structure": {"cell": {"a": 8.693}, "sites": [["Rb", "8c", 0.25, 0.25, 0.25], ["Hg", "4a", 0, 0, 0], ["F", "24e", 0.2384, 0, 0]], "relaxed_in": "r²SCAN", "starting_structure": "a calculated one, made by putting other elements into a structure from the Materials Project or the Crystallography Open Database and relaxing it with the learned potential PET-OMat"}, "values": {"magnetic_order": "antiferromagnetic", "kind_of_order_is_decided_in_this_method": true, "net_moment_μB_per_formula_unit": 0.0, "site_moments_μB": {"Hg": [0.57, -0.57], "F": [0.24, -0.24]}, "with_spin_orbit": {"sizes_of_spin_moments_μB": {"Hg": 0.57, "F": 0.23}}, "without_it_on_the_same_k_points": {"sizes_of_spin_moments_μB": {"Hg": 0.57, "F": 0.24}}, "list_of_orders": [{"order": "the ground state's order (spins opposed in 2/3 of the Hg–Hg pairs at 6.15 Å)", "energy_meV_per_magnetic_atom": -7.5}, {"order": "spins opposed in half of the Hg–Hg pairs at 6.15 Å", "energy_meV_per_magnetic_atom": -5.7}, {"order": "parallel spins", "energy_meV_per_magnetic_atom": 0}, {"order": "no moments", "energy_meV_per_magnetic_atom": 539}]}, "ground_state": {"method": "r²SCAN", "program": "dft", "energy_above_hull_meV_per_atom": 22}, "notes_on_the_results": {"notes": ["By their coarse meshes of k-points, the list's energies can be several meV off.", "The crystal lies 22 meV per atom above another structure of this formula, one from OQMD in space group P-3m1.", "Spins are opposed in 2/3 of the Hg–Hg pairs at 6.15 Å and in none at 8.69 Å. The spins form alternating (100) layers, 4.3 Å apart. With its spins parallel, the net moment is 2.00 μB per formula unit, which counts the spin outside the spheres too.", "This is the lowest state found from four collinear starts. The list's distances and energies, per Hg, are from rougher runs with fewer k-points, on the structure relaxed from parallel spins. With the full k-points, and relaxed only where that promised a gain, this state lies 7.5 meV per Hg below parallel spins. Relaxing this order promised next to no gain, so its structure is the one to which the parallel start relaxed. In the list, the state at +539 is a metal.", "At its size, the gap in r²SCAN is typically 20 to 40% too narrow, by our tests, and can be under half the real one."]}}